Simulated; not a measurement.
{"formula": "AuAs2", "space_group": "Pnnm", "property": "electric field gradients and quadrupole couplings", "method": {"name": "r²SCAN", "program": "dft", "known_error": "These runs use's own PAW data, which differ from the ground state's."}, "notes": ["The gradients are for atoms at rest. Vzz is the tensor's principal value of largest size. A coupling is the size of eQVzz/h, for the isotope's tabulated quadrupole moment Q (Stone, IAEA, INDC(NDS)-0833, 2021).", "Spin–orbit coupling is left out, which can move the gradients at and beside Au. In our tests it moved some heavy elements' by next to nothing, and Bi's in Bi₂Se₃ by over half."], "caution": "Some of these results are doubtful; see the notes after them.", "values": {"sites": {"Au": {"Vzz_1e21_V_per_m2": -5.68, "asymmetry": 0.54, "Vzz_axis": "along c", "isotope": "197Au", "quadrupole_coupling_size_MHz": 75.1, "highest_NQR_line_MHz": 39.4}, "As": {"Vzz_1e21_V_per_m2": 2.51, "asymmetry": 0.97, "isotope": "75As", "quadrupole_coupling_size_MHz": 18.9, "highest_NQR_line_MHz": 10.8}}}, "structure": {"cell": {"a": 4.947, "b": 6.258, "c": 4.078}, "sites": [["Au", "2a", 0, 0, 0], ["As", "4g", 0.1989, 0.3836, 0]], "relaxed_in": "r²SCAN", "starting_structure": "a calculated one from the Alexandria database"}, "ground_state": {"method": "r²SCAN", "program": "dft", "energy_above_hull_meV_per_atom": 59, "magnetic_order": "none"}, "notes_on_the_results": {"notes": ["By Löwdin's projections in the DFT code, Au's d orbitals hold 9.44 electrons, and dxy + dx²−y² − (dxz + dyz)/2 − dz² is +0.02, with z along the axis of Vzz. These counts move charge from anions to cations, so they compare only between sites with like neighbours, and to about 0.03 electron. A positive imbalance makes Vzz more positive, but uneven p orbitals, which aren't counted, often outweigh it.", "The gradient at Au is less sure than the known error says. Those of linear gold(I) were 11 to 38% too small, and those of square-planar gold(III) up to 1.9 mm/s off, most of all where the measured one is near zero.", "At As, a coarser mesh of k-points may change the gradient by up to a quarter, or by 0.04 × 10²¹ V/m² where it is small.", "Where the asymmetry is near 1, Vzz's sign and axis say little.", "The remaining notes are on the crystal's structure and ground state.", "Another structure of this formula, one built by analogy with a form of AuGeAs, in space group C2/c, lies 54 meV per atom below the crystal."]}, "run_times": {"this_property": ["r²SCAN single point with electric field gradients (6 atoms, 3,024 k-points): 38 s on 4 vCPUs (Intel Xeon).", "r²SCAN single point with electric field gradients on a coarser k-mesh as a check (6 atoms, 1,386 k-points): 24 s on 4 vCPUs (Intel Xeon).", "r²SCAN single point (6 atoms, 720 k-points): 23 s on 4 vCPUs (Intel Xeon).", "Together these used 5.7 vCPU-minutes."]}}